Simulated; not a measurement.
{"property": "adsorption energy", "adsorbate": "SiMe3(NHSiMe3)", "adsorbate_name": "hexamethyldisilazane", "adsorbate_formula": "C6H19NSi2", "surface": "bare anatase TiO₂(101)", "series": ["Adsorption of trimethylsilyl compounds, Me3SiX, on bare anatase TiO₂(101), changing the group X", "Adsorption of SiMe3(NHSiMe3) on bare oxides, changing the oxide"], "definition": "The energy of the slab with one adsorbate, less those of the relaxed clean slab and the free adsorbate, so that a negative one means binding. It has no zero-point, thermal or spin–orbit term.", "method": "Plane-wave PAW DFT, with a dipole correction and Gaussian smearing of 0.01 eV, extrapolated to none. r²SCAN+rVV10 relaxed the slabs at a cutoff of 570 eV with the Γ point. rev-vdW-DF2, RPBE-D3, HSE06-D3 and ωB97M-V are self-consistent single points on those structures, at 510 eV (570 for ωB97M-V). D3 is the dftd3 library's, with zero damping for RPBE and Becke–Johnson damping for HSE06. The free adsorbate is in a box, at Γ, relaxed from a conformer that the learned potential OrbMol chose. The DFT code's cutoffs are the middle of a smooth edge, and its single points have its search for lower electronic states. The slab's runs have no spin, and that with the adsorbate was tested for a magnetic state.", "slab": "The slab was cut from the bulk crystal, with 4 corrugated layers, of which the lowest is held. Its back is bare and relaxed. Its pattern was then repeated in a wider cell. Its cell has 160 O and 80 Ti, and one adsorbate on one side, which is 0.52 per nm².", "search": "The learned potential PET-MAD with D3 and another learned potential proposed poses from 240 starts and 48 further moves. DFT took a few steps in 10 trials, and went on to relax 4. The search was for the whole molecule, and didn't look for its reactions, whose products may lie much lower. Starts were put in contact, so a barrier may lie between the gas and a structure here.", "known_errors": "Against 25 measured energies of small molecules on bare MgO, TiO₂ and ZnO, r²SCAN+rVV10 passed our check. It missed them by 0.12 eV on average (20% of their mean), always binding too strongly, and changes between like cases by 0.08 eV (23%). The other methods' errors in the energies were 9% in rev-vdW-DF2, 17% in RPBE-D3, 24% in HSE06-D3 and 19% in ωB97M-V. None of those adsorbates had Si, so this case counts as unchecked. In 76 adsorptions of molecules on silicon and, less often, its oxide and nitride, mostly weak ones, the mean differences from our values corrected to CCSD(T) were 8% (0.05 eV) for r²SCAN+rVV10, 10% for rev-vdW-DF2, 12% for ωB97M-V, 15% for RPBE-D3 and 17% for HSE06-D3. In 70 random cases, two searches that were at least as thorough as this one differed by over 0.05 eV in five (by up to 1.2 eV, or about 50%), and in a sixth only one of them found a minimum with the molecule whole. So a lower structure is missed in a few per cent or more. In 25 cases, 1.3 to 2 times the area moved the energy by 0.02 eV on average (1%), and 0.19 at most. In 27 cases on nine crystalline faces, a slab half as thick again moved it by 0.01 eV on average (1%) and 0.08 at most, but on rutile TiO₂(110) the thickness moved it by up to 0.3 eV (12%).", "adsorption_energy_eV": {"r²SCAN+rVV10": -1.1, "rev-vdW-DF2": -0.83, "RPBE-D3": -1.09, "HSE06-D3": -1.32, "ωB97M-V": -1.19}, "agreement": "The 5 functionals agree on the sign. They span 0.49 eV, or 45% of r²SCAN+rVV10's value.", "log10_of_the_desorption_rate_per_s": {"about": "Only an estimate, which takes the binding energy for the barrier. Its prefactor of 1e16 per second is assumed, and could be off by two or three powers of ten. Each 0.1 eV of error in the energy is about another, and r²SCAN+rVV10 mostly binds too strongly, so the true rate is probably higher, and may lie outside the range. A reaction may come first.", "150 °C": {"r²SCAN+rVV10": 3, "range_over_the_functionals": [0, 6]}, "300 °C": {"r²SCAN+rVV10": 6, "range_over_the_functionals": [4, 9]}}, "in_r²SCAN+rVV10": {"geometry": {"about": "A bond here is a distance within 0.4 Å of the sum of two covalent radii, or 0.3 Å with H.", "binding": "Its N is bonded to 1 Ti of the surface.", "bonds_to_the_surface": {"adsorbate N (which had bonds to 1 H and 2 Si) to surface Ti (which had bonds to 5 O)": {"ang": [2.44], "bond_index_ICOBI": [0.28]}}, "height_of_its_lowest_N_over_the_outermost_O_ang": 1.57, "its_most_changed_bonds_free_and_adsorbed_ang": {"Si–N": [[1.732, 1.822], [1.732, 1.815]], "N–H": [[1.01, 1.027]], "Si–C": [[1.869, 1.883], [1.872, 1.859], [1.871, 1.88], [1.869, 1.875]]}, "angles_free_and_adsorbed_deg": {"at its bonded N": [[114.5, 114.5, 131.0], [106.0, 106.9, 111.9]]}, "largest_move_in_the_slab_but_for_H_ang": {"Ti": 0.22}, "shortest_distance_to_its_periodic_images_ang": 7.09}, "parts_of_the_energy_eV": {"straining_the_slab": 0.35, "straining_the_adsorbate": 0.71, "joining_the_two_in_those_shapes": -2.16}, "rVV10's_term_within_the_whole_eV": -0.68, "bader_charges_e": {"net_on_the_adsorbate's_atoms": 0.12, "at_its_closest_bonds_before_and_after": {"adsorbate N (which had bonds to 1 H and 2 Si)": [-1.99, -1.94], "surface Ti (which had bonds to 5 O)": [2.3, 2.33]}}, "dipole_of_the_free_adsorbate_debye": 0.47, "shift_of_the_vacuum_level_on_adsorption_eV": -0.63, "other_relaxed_structures": [{"binding": "Its H is near enough to the surface's Ti for a long or partial bond. It donates 1 hydrogen bond.", "closest_bonds": ["adsorbate H (which had bonds to 1 C) to surface Ti (which had bonds to 5 O), 2.40 Å"], "energy_from_the_same_zero_eV": -0.93}, {"binding": "Its H is near enough to the surface's Ti for a long or partial bond.", "closest_bonds": ["adsorbate H (which had bonds to 1 C) to surface Ti (which had bonds to 5 O), 2.57 Å"], "energy_from_the_same_zero_eV": -0.89}], "structure": {"about": "In Å, from the slab's nearest atom, with z along the outward normal.", "cell_ang": [[15.273, 0.0, 0.0], [-6.36, 12.664, 0.0], [0.0, 0.0, 37.0]], "adsorbate": ["Si -5.36 2.01 2.54", "C -4.19 3.46 2.60", "H -4.17 3.97 1.64", "H -4.56 4.16 3.35", "H -3.17 3.19 2.86", "C -7.02 2.62 1.88", "H -7.51 1.96 1.17", "H -6.90 3.64 1.48", "H -7.70 2.73 2.72", "C -5.82 1.47 4.28", "H -5.05 1.00 4.88", "H -6.68 0.79 4.25", "H -6.16 2.37 4.80", "C -2.30 -1.54 1.81", "Si -3.58 -0.42 2.60", "C -2.51 0.65 3.70", "C -4.72 -1.61 3.48", "N -4.61 0.66 1.57", "H -2.69 -2.22 1.05", "H -1.92 -2.16 2.62", "H -1.44 -0.95 1.47", "H -1.81 1.21 3.07", "H -3.01 1.36 4.36", "H -1.91 -0.02 4.33", "H -4.15 -2.23 4.17", "H -5.15 -2.28 2.73", "H -5.54 -1.15 4.03", "H -5.38 0.08 1.23"], "nearest_atoms_of_the_slab": ["O 0.00 0.00 0.00", "O -7.60 -0.02 -0.03", "Ti -6.70 3.87 -0.87", "Ti -1.07 -1.21 -0.86", "O -5.62 5.07 0.00", "O -4.85 -2.51 -0.03", "Ti -3.88 1.32 -0.66", "O -2.40 -2.65 -1.43", "O -2.74 2.52 0.08", "O -2.81 -0.30 -0.75", "O -5.19 -0.11 -1.42", "O -5.62 2.25 -0.71", "O -8.00 2.42 -1.43", "O -8.43 4.76 -0.66", "Ti -4.05 -1.64 -1.48", "Ti -6.83 0.87 -1.48", "O -2.06 -5.07 0.00", "O -0.02 -2.85 -0.64", "O -10.44 2.52 0.00", "O -3.16 4.93 -1.36", "Ti -1.26 -4.20 -1.42", "Ti -9.66 3.40 -1.42", "Ti -4.82 5.93 -1.41", "Ti -2.03 3.37 -1.39"]}}, "orbital_levels_from_the_vacuum_eV": {"about": "A thin slab's edges differ from a thick crystal's, and may be those of either face. An empty level within 1.2 eV of the vacuum is left out.", "r²SCAN+rVV10": {"clean_slab_over_the_whole_zone": {"highest_filled": -7.74, "lowest_empty": -5.0}, "free_adsorbate": {"highest_filled": -5.75}, "with_the_adsorbate_on_the_mesh": {"highest_filled": -6.96, "lowest_empty": -4.37, "shares_of_those_on_the_adsorbate": [0.83, 0.0]}}, "HSE06": {"clean_slab_over_the_whole_zone": {"highest_filled": -8.47, "lowest_empty": -4.59}, "free_adsorbate": {"highest_filled": -6.41}, "with_the_adsorbate_on_the_mesh": {"highest_filled": -7.59, "lowest_empty": -3.97, "shares_of_those_on_the_adsorbate": [0.85, 0.0]}}}, "runs_below": "They are those on the slab with its adsorbate, and any that ran out of memory. The references' had like inputs, and are left out with their warnings. The first steps were stopped after six on purpose, which the DFT code can call a failure.", "run_times": ["run in the DFT code that needed more memory, 9 runs: 43 to 563 s each on 8 vCPUs (AMD EPYC).", "relaxations with a learned potential, and not DFT (268 atoms): 78 s on one shared H100.", "search for poses with the learned potential PET-MAD-S 1.6.0 and D3 (268 atoms): 4,180 s on 16 vCPUs (AMD EPYC).", "r²SCAN+rVV10 first steps from several poses in the DFT code, 3 runs (268 atoms): 463 to 803 s each on 16 vCPUs (AMD EPYC).", "r²SCAN+rVV10 relaxation, 4 runs (268 atoms): 101 to 489 s each on 16 vCPUs (AMD EPYC).", "r²SCAN+rVV10 single point, 2 runs (268 atoms): 507 to 566 s each on 16 vCPUs (AMD EPYC).", "run in the DFT code that needed more memory: 350 s on 16 vCPUs (AMD EPYC).", "r²SCAN+rVV10 single point (268 atoms): 308 s on 32 vCPUs (AMD EPYC).", "rev-vdW-DF2 and RPBE single points (268 atoms): 224 s on 8 vCPUs (AMD EPYC).", "HSE06 single point (268 atoms): 33 s on one H200.", "ωB97M-V single point (268 atoms): 87 s on one H100."]}